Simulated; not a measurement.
{"formula": "Y2MgAg4Al3", "space_group": "P-4m2", "property": "orbital make-up of the electronic states", "method": {"name": "r²SCAN, with Löwdin's projections of the states", "program": "our DFT code", "known_error": "In our tests on 61 crystals, our DFT code and VASP agreed within 0.05 eV on a centre and 1 point on a share nine times in ten, but another choice of orbitals often changes a share by 10 to 60% of itself, and typically moves a centre by 0.1 eV, or by 0.3 for an early metal's d and 0.7 for a metal's p."}, "notes": ["Our DFT code projects the states on free atoms' orbitals, made orthogonal by Löwdin's method, and our own script averages over energy, so counts and shares are approximate.", "A shell's centre is the mean energy of the middle 80% of its filled states, over all its element's atoms, and its marks are the means around their 10% and 90% points. Its count includes its share of the bonds, so a formally empty shell has one too.", "Energies are from the Fermi level, and states are counted down to −12 eV, or −17 for Y 4d and Al 3p. A shell may have gaps between its marks, so its centre is a mean and needn't be a level. Weight in a distant band can pull a mark far out, and the centre too.", "Densities of states are of both spins, and are converged to about 5%, except beside narrow peaks and in dips. Those at the Fermi level are averaged over about 0.1 eV, so beside a steep edge they take in its tail.", "The rest of the states lies in shells that aren't named, such as most elements' outer s, or in no orbital, as between the atoms. Most metals' empty p shells aren't projected on, so their neighbours' counts and shares take in part of that weight.", "The d shell of Y is wide enough to take in part of the neighbours' states, so its weight in the filled states and at the Fermi level can be too high."], "structure": {"cell": {"a": 4.298, "c": 11.047}, "sites": [["Y", "2g", 0, 0.5, 0.2596], ["Mg", "1a", 0, 0, 0], ["Ag", "1c", 0.5, 0.5, 0.5], ["Ag", "1d", 0, 0, 0.5], ["Ag", "2g", 0, 0.5, 0.8571], ["Al", "1b", 0.5, 0.5, 0], ["Al", "2g", 0, 0.5, 0.6316]], "relaxed_in": "r²SCAN", "starting_structure": "a calculated one from the Alexandria database"}, "values": {"filled_shells": {"Y 4d": {"electrons_per_atom": 2.1, "centre_eV": -1.82, "lower_mark_eV": -5.8, "upper_mark_eV": -0.2}, "Ag 4d": {"electrons_per_atom": 9.7, "centre_eV": -5.55, "lower_mark_eV": -6.3, "upper_mark_eV": -4.7}, "Al 3p": {"electrons_per_atom": 2.7, "centre_eV": -2.47, "lower_mark_eV": -5.9, "upper_mark_eV": -0.4}}, "states_at_the_fermi_level_per_eV_per_atom": 0.61, "mean_states_per_eV_per_atom_in_ranges_from_the_fermi_level": {"−1.5 to 0 eV": 0.51, "−0.3 to 0 eV": 0.61, "0 to 0.3 eV": 0.56, "0 to 1.5 eV": 0.39}, "shares_at_the_fermi_level_percent": {"Y 4d": 41, "Al 3p": 37, "Ag 4d": 5, "the rest": 17}, "states_at_the_fermi_level_per_eV_per_atom_of_its_element": {"Y 4d": 1.26, "Ag 4d": 0.079, "Al 3p": 0.75}}, "ground_state": {"method": "r²SCAN", "program": "our DFT code", "energy_above_hull_meV_per_atom": 98, "magnetic_order": "none"}, "notes_on_the_results": {"notes": ["Within 1.5 eV of the Fermi level the density of states, per eV and atom and averaged over about 0.1 eV, is highest (0.61) at −0.05 eV. It stays above half of that from −1.98 to +1.13 eV, which reaches beyond those 1.5 eV. Within 1.5 eV of the Fermi level it is lowest (0.23) at +1.35 eV."]}, "run_times": {"this_property": ["Our DFT code, r²SCAN single point with density of states (10 atoms, 256 k-points, 1,350-point k-mesh for the density of states): 19 s on 16 vCPUs (AMD EPYC)."]}}